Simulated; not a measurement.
{"property": "hyperfine couplings of a paramagnetic defect, as ESR and ENDOR would see them", "host": "cubic BN", "formula": "BN", "defect": "C on a site of N next to a vacancy of B", "symbol": "C_N–v_B", "charge": -1, "spin_S": "1/2", "method": "Every coupling is calculated by DFT, and not measured, in the plane-wave PAW program VASP 6.6.1 (a patched build), with the tensors as in Szász, Hornos, Marsman and Gali (Phys. Rev. B 88, 075202). Each is under its method's name: the screened hybrid HSE06; DD-PBE0, an unscreened hybrid with a share of 1/ε∞ = 0.224 of exact exchange (with ε∞ from r²SCAN in our DFT code); the meta-GGA r²SCAN; or the GGA PBEsol. With less exact exchange a trapped carrier tends to spread further. The cell has 216 sites, on r²SCAN's lattice from our DFT code, with the Γ point alone, a cutoff of 400 eV and the PAW files B, C and N. The starting structure and the spin came from an earlier search over sites, shapes and spins, in r²SCAN and HSE06 in our DFT code. HSE06 relaxed it at that spin, aiming at forces under 0.05 eV/Å. Each method was then made self-consistent at that one structure and spin, from HSE06's orbitals. The contact term includes VASP's perturbative term for the core's polarisation at B, C and N, which VASP finds with a GGA's potential in every method. The calculation is scalar-relativistic, with no spin–orbit coupling, and so has no g shift and no orbital term. It has no vibrations either. Nuclear spins, moments and abundances are from EasySpin's table, after Stone (IAEA INDC(NDS)-0658 and 0650).", "lab_check": "For nuclei other than transition-metal guests' own, the method passed its check against 73 measured couplings of 45 centres: HSE06's median error in a coupling's size was 7%, with 65 within 30%. DD-PBE0's was 7%, r²SCAN's 10% and PBEsol's 19%. HSE06's median error in 16 measured quadrupole couplings' sizes was 8%, and 58 of 71 centres had the point group of their source's model. Signs weren't checked, and many of the measured values were read from abstracts or from others' tables. Another 8 measured centres have no finished calculation.", "known_error": "In tests in HSE06 on a few centres, the largest coupling of the atom with the most spin changed by up to 7% in a cell twice as large (5 centres, in SiC, AlN, Si₃N₄ and HfO₂), by up to 3% with a higher cutoff and finer grids (9 centres), and by under 1% when relaxed further (10). In the first two of those tests, weaker couplings changed by up to 11% and 6%. All of those were at the Γ point. For five more centres in smaller cells of InGaZnO₄, In₂O₃ and ZnO, three of them at a mean-value point, the higher cutoff and finer grids changed none by over 4%. In narrower gaps the spin reaches further, and the errors are larger: for Se⁺ in Si, in PBEsol, 512 sites on a mesh changed the nearest Si's coupling by about 20%, and a weaker one by over a factor of two. Each PAW file was tested on a few small radicals or free ions, against all-electron X2C in PySCF in the same functional, with the coupling's operator by our own code. Each isotope below has VASP's error in a for the worst test with s-like spin, and for the worst with pure p or d spin, whose a comes from polarisation alone, where there was such a test. Those errors are percentages of the all-electron HSE06 value, and a positive one lies on the side away from zero. With p or d spin, much of r²SCAN's and PBEsol's difference from HSE06 in a is this error in the core's treatment, so b and the atoms' spins compare the functionals more fairly. The field gradients weren't tested in that way. Quadrupole couplings of B, Zn, Ga, Ge and In may be somewhat off. Searching 61 defects again, with three times the random moves, found a lower state at 7 of their 183 stable charges (4%).", "definitions": "Couplings are for H = S·A·I, with the state's whole spin S, and include the sign of the isotope's magnetic moment. The isotropic part a is the contact term. The axial part b is half of the dipolar principal value of largest size, so an axial tensor has a + 2b along its axis and a − b across it. At g = 2, 28.0 MHz splits a line by 1 mT. Vzz is the electric field gradient's principal value of largest size, and η is |Vxx − Vyy|/|Vzz|. In the methods other than HSE06, b and Vzz are from the principal values whose axes lie nearest to HSE06's. An atom's spin is the net spin, in electrons, of all the space that is nearer to it than to any other atom, so a vacancy's is shared among its neighbours. The parts by angular momentum are those within its PAW sphere, which misses much of a diffuse orbital and can take in some of a neighbour's. Places are in Å from the defect's middle. They and the axes are in the Cartesian frame of the primitive cell below. A small v is a vacancy.", "structure_in_HSE06": {"in_words": "One C lies on a 4-fold site of N, with 3 B at 1.56 Å. A 4-fold site of B is empty, 1.70 Å from the C.", "atoms_as_element_x_y_z_spin": ["C -0.49 0.49 -0.49 -0.02", "B -1.32 -0.55 -1.31 0.00", "B -1.32 1.31 0.55 0.00", "B 0.55 1.31 -1.31 0.00", "N -0.50 -1.43 1.44 -0.05", "N 1.47 -1.43 -0.50 0.44", "N 1.48 0.50 1.44 0.44"]}, "spin_on_all_atoms_by_element": {"HSE06": {"B": -0.02, "C": -0.02, "N": 1.04}, "DD-PBE0": {"B": -0.01, "C": -0.02, "N": 1.03}, "r²SCAN": {"B": -0.02, "C": 0.0, "N": 1.02}, "PBEsol": {"B": 0.02, "C": 0.02, "N": 0.96}}, "isotopes": {"¹³C": {"I": "1/2", "γ/2π_MHz/T": 10.708, "natural_abundance_percent": 1.07, "tests_on_radicals": {"with s-like spin": {"all_electron_a_in_HSE06_MHz": 288, "VASP's_error_percent": {"HSE06": 1, "r²SCAN": 9, "PBEsol": 5}}, "with pure p spin": {"all_electron_a_in_HSE06_MHz": 83.2, "VASP's_error_percent": {"HSE06": 5, "r²SCAN": 40, "PBEsol": 19}}, "VASP's_error_in_b_in_HSE06_percent": 3}}, "¹⁴N": {"I": "1", "γ/2π_MHz/T": 3.078, "Q_barn": 0.02044, "natural_abundance_percent": 99.632, "tests_on_radicals": {"with s-like spin": {"all_electron_a_in_HSE06_MHz": 127, "VASP's_error_percent": {"HSE06": 2, "r²SCAN": 13, "PBEsol": 5}}, "with pure p spin": {"all_electron_a_in_HSE06_MHz": 26.2, "VASP's_error_percent": {"HSE06": 6, "r²SCAN": 67, "PBEsol": 22}}, "VASP's_error_in_b_in_HSE06_percent": 3}}, "¹¹B": {"I": "3/2", "γ/2π_MHz/T": 13.663, "Q_barn": 0.04059, "natural_abundance_percent": 80.1, "tests_on_radicals": {"with s-like spin": {"all_electron_a_in_HSE06_MHz": 375, "VASP's_error_percent": {"HSE06": 1, "r²SCAN": 2, "PBEsol": 4}}, "with pure p spin": {"all_electron_a_in_HSE06_MHz": -22.0, "VASP's_error_percent": {"HSE06": 99, "r²SCAN": -81, "PBEsol": 5}}, "VASP's_error_in_b_in_HSE06_percent": 2}}}, "about_the_shells": "No symmetry was imposed on the runs. The approximate point group has those of the crystal's operations that keep the nearby atoms within 0.07 Å (0.2 Å in a flexible network, if its bonds match), and the main spins and their couplings within 15%, in HSE06 or on a mesh if one was run. Spins and tensors are averaged over it, since the supercell and its k-point often have less symmetry than the defect. Where they split like nuclei by more than that, the group found is too low. A shell is the nuclei of one element that lie about as far from the defect's middle and whose principal values match within about 5% of the largest, by symmetry or by chance. Its values are their mean, and its place, neighbours and axis are those of one of them. Only the defect's own atoms, those with the most spin and the most strongly coupled are given, and none that lies nearly as close to the defect's image in the next cell. The values are for one frozen structure, whose spin can be gathered on fewer atoms than ESR finds. A real centre that hops or tunnels between like distortions shows their average, and one on another of the host's sites may differ.", "approximate_point_group": "Cs", "shells": [{"nucleus": "¹³C", "count": 1, "role": "the defect's own", "place_Å": "-0.49 0.49 -0.49", "from_the_nearest_atom_with_the_most_spin_Å": 2.75, "neighbours": "3 B at 1.56 Å", "spin_on_each_atom": {"HSE06": -0.024, "DD-PBE0": -0.021, "r²SCAN": -0.003, "PBEsol": 0.017}, "spin_in_its_sphere_in_HSE06": {"p": -0.009}, "isotropic_a_MHz": {"HSE06": 0.77, "DD-PBE0": 0.86, "r²SCAN": 1.86, "PBEsol": 2.95}, "core's_part_of_a_in_HSE06_MHz": 1.68, "axial_b_MHz": {"HSE06": -5.91, "DD-PBE0": -5.69, "r²SCAN": -5.43, "PBEsol": -3.48}, "principal_values_in_HSE06_MHz": [-11.0, 8.27, 5.08], "axis_of_b_in_HSE06": "-0.02 -0.71 0.71"}, {"nucleus": "¹⁴N", "count": 2, "role": "the one with the most spin in HSE06", "place_Å": "1.47 -1.43 -0.50", "neighbours": "3 B at 1.50 to 1.52 Å", "spin_on_each_atom": {"HSE06": 0.44, "DD-PBE0": 0.435, "r²SCAN": 0.416, "PBEsol": 0.372}, "spin_in_its_sphere_in_HSE06": {"s": 0.022, "p": 0.317}, "isotropic_a_MHz": {"HSE06": 46.5, "DD-PBE0": 45.0, "r²SCAN": 50.5, "PBEsol": 32.5}, "core's_part_of_a_in_HSE06_MHz": -23.4, "axial_b_MHz": {"HSE06": 23.7, "DD-PBE0": 23.5, "r²SCAN": 22.6, "PBEsol": 19.6}, "principal_values_in_HSE06_MHz": [94.0, 23.0, 22.6], "axis_of_b_in_HSE06": "-0.52 0.62 0.59", "quadrupole_coupling_eQVzz/h_MHz": {"HSE06": 1.0, "DD-PBE0": 0.96, "r²SCAN": 0.77, "PBEsol": 0.59}, "η_in_HSE06": 0.24}, {"nucleus": "¹⁴N", "count": 1, "place_Å": "-0.50 -1.43 1.44", "from_the_nearest_atom_with_the_most_spin_Å": 2.76, "neighbours": "3 B at 1.48 to 1.50 Å", "spin_on_each_atom": {"HSE06": -0.046, "DD-PBE0": -0.046, "r²SCAN": -0.051, "PBEsol": -0.041}, "spin_in_its_sphere_in_HSE06": {"s": -0.005, "p": -0.034}, "isotropic_a_MHz": {"HSE06": -12.7, "DD-PBE0": -12.4, "r²SCAN": -12.2, "PBEsol": -8.09}, "core's_part_of_a_in_HSE06_MHz": 2.42, "axial_b_MHz": {"HSE06": -2.86, "DD-PBE0": -2.88, "r²SCAN": -3.2, "PBEsol": -2.55}, "principal_values_in_HSE06_MHz": [-18.4, -10.1, -9.55], "axis_of_b_in_HSE06": "0.45 0.63 -0.63", "quadrupole_coupling_eQVzz/h_MHz": {"HSE06": -2.48, "DD-PBE0": -2.45, "r²SCAN": -2.3, "PBEsol": -1.96}, "η_in_HSE06": 0.09}, {"nucleus": "¹¹B", "count": 2, "place_Å": "2.30 -0.49 -1.32", "from_the_nearest_atom_with_the_most_spin_Å": 1.5, "neighbours": "4 N at 1.50 to 1.58 Å", "spin_on_each_atom": {"HSE06": -0.006, "DD-PBE0": -0.006, "r²SCAN": -0.007, "PBEsol": -0.001}, "spin_in_its_sphere_in_HSE06": {"s": -0.003, "p": -0.009}, "isotropic_a_MHz": {"HSE06": -14.0, "DD-PBE0": -13.5, "r²SCAN": -15.6, "PBEsol": -9.39}, "core's_part_of_a_in_HSE06_MHz": 1.52, "axial_b_MHz": {"HSE06": 1.89, "DD-PBE0": 1.88, "r²SCAN": 1.75, "PBEsol": 1.6}, "principal_values_in_HSE06_MHz": [-16.4, -15.3, -10.2], "axis_of_b_in_HSE06": "-0.55 -0.58 0.60", "quadrupole_coupling_eQVzz/h_MHz": {"HSE06": -0.64, "DD-PBE0": -0.64, "r²SCAN": -0.69, "PBEsol": -0.67}, "η_in_HSE06": 0.27}, {"nucleus": "¹¹B", "count": 2, "place_Å": "2.28 -2.27 0.48", "from_the_nearest_atom_with_the_most_spin_Å": 1.52, "neighbours": "4 N at 1.52 to 1.59 Å", "spin_on_each_atom": {"HSE06": -0.005, "DD-PBE0": -0.004, "r²SCAN": -0.006, "PBEsol": -0.001}, "spin_in_its_sphere_in_HSE06": {"s": -0.003, "p": -0.009}, "isotropic_a_MHz": {"HSE06": -12.9, "DD-PBE0": -12.6, "r²SCAN": -14.8, "PBEsol": -8.94}, "core's_part_of_a_in_HSE06_MHz": 1.4, "axial_b_MHz": {"HSE06": 1.95, "DD-PBE0": 1.93, "r²SCAN": 1.79, "PBEsol": 1.62}, "principal_values_in_HSE06_MHz": [-15.5, -14.3, -9.04], "axis_of_b_in_HSE06": "0.52 -0.59 0.62", "quadrupole_coupling_eQVzz/h_MHz": {"HSE06": -0.55, "DD-PBE0": -0.56, "r²SCAN": -0.6, "PBEsol": -0.59}, "η_in_HSE06": 0.7}, {"nucleus": "¹¹B", "count": 2, "place_Å": "0.50 -2.28 -1.30", "from_the_nearest_atom_with_the_most_spin_Å": 1.52, "neighbours": "4 N at 1.52 to 1.59 Å", "spin_on_each_atom": {"HSE06": 0.0, "DD-PBE0": 0.0, "r²SCAN": -0.002, "PBEsol": 0.004}, "spin_in_its_sphere_in_HSE06": {"s": -0.003, "p": -0.005}, "isotropic_a_MHz": {"HSE06": -11.1, "DD-PBE0": -10.7, "r²SCAN": -13.2, "PBEsol": -7.44}, "core's_part_of_a_in_HSE06_MHz": 0.91, "axial_b_MHz": {"HSE06": 2.54, "DD-PBE0": 2.53, "r²SCAN": 2.37, "PBEsol": 2.18}, "principal_values_in_HSE06_MHz": [-13.8, -13.5, -6.01], "axis_of_b_in_HSE06": "0.68 0.52 0.51", "quadrupole_coupling_eQVzz/h_MHz": {"HSE06": -0.52, "DD-PBE0": -0.52, "r²SCAN": -0.57, "PBEsol": -0.56}, "η_in_HSE06": 0.8}, {"nucleus": "¹⁴N", "count": 2, "place_Å": "1.40 -3.20 -2.23", "from_the_nearest_atom_with_the_most_spin_Å": 2.48, "neighbours": "4 B at 1.56 to 1.59 Å", "spin_on_each_atom": {"HSE06": 0.03, "DD-PBE0": 0.03, "r²SCAN": 0.033, "PBEsol": 0.032}, "spin_in_its_sphere_in_HSE06": {"s": 0.002, "p": 0.024}, "isotropic_a_MHz": {"HSE06": 5.54, "DD-PBE0": 5.48, "r²SCAN": 6.27, "PBEsol": 4.82}, "core's_part_of_a_in_HSE06_MHz": -1.78, "axial_b_MHz": {"HSE06": 1.95, "DD-PBE0": 1.95, "r²SCAN": 2.11, "PBEsol": 2.0}, "principal_values_in_HSE06_MHz": [9.43, 3.6, 3.58], "axis_of_b_in_HSE06": "-0.29 0.68 0.67", "quadrupole_coupling_eQVzz/h_MHz": {"HSE06": 0.05, "DD-PBE0": 0.05, "r²SCAN": 0.06, "PBEsol": 0.06}}, {"nucleus": "¹⁴N", "count": 2, "place_Å": "3.21 -3.20 -0.42", "from_the_nearest_atom_with_the_most_spin_Å": 2.48, "neighbours": "4 B at 1.55 to 1.59 Å", "spin_on_each_atom": {"HSE06": 0.026, "DD-PBE0": 0.026, "r²SCAN": 0.028, "PBEsol": 0.027}, "spin_in_its_sphere_in_HSE06": {"s": 0.002, "p": 0.02}, "isotropic_a_MHz": {"HSE06": 4.82, "DD-PBE0": 4.78, "r²SCAN": 5.4, "PBEsol": 4.2}, "core's_part_of_a_in_HSE06_MHz": -1.53, "axial_b_MHz": {"HSE06": 1.69, "DD-PBE0": 1.69, "r²SCAN": 1.8, "PBEsol": 1.68}, "principal_values_in_HSE06_MHz": [8.2, 3.16, 3.11], "axis_of_b_in_HSE06": "-0.65 0.68 0.34", "quadrupole_coupling_eQVzz/h_MHz": {"HSE06": 0.04, "DD-PBE0": 0.04, "r²SCAN": 0.05, "PBEsol": 0.06}}], "agreement_between_methods": {"about": "Each is against HSE06. The overlap is 1 − Σ|s − s′|/Σ(|s| + |s′|) over all atoms, and is 1 where their spins are the same. The counts and the mean are over the shells above that have a principal value of 5 MHz or more in HSE06, and the mean is of the changes' sizes, in the principal value whose axis lies nearest to that of HSE06's largest. DD-PBE0 has nearly HSE06's share of exact exchange in this host, so their agreement is little test.", "DD-PBE0": {"overlap_of_the_atoms'_spins": 0.99, "shells_with_the_same_sign_of_a": "8 of 8", "same_strongest_shell": true, "mean_change_in_the_largest_principal_value_percent": 2}, "r²SCAN": {"overlap_of_the_atoms'_spins": 0.95, "shells_with_the_same_sign_of_a": "8 of 8", "same_strongest_shell": true, "mean_change_in_the_largest_principal_value_percent": 10}, "PBEsol": {"overlap_of_the_atoms'_spins": 0.89, "shells_with_the_same_sign_of_a": "8 of 8", "same_strongest_shell": true, "mean_change_in_the_largest_principal_value_percent": 27}}, "host_crystal": {"space_group": "F-43m", "primitive_cell_Å": ["1.8049 -1.8049 0.0000", "-1.8049 0.0000 -1.8049", "1.8049 1.8049 0.0000"], "supercell_matrix": [[-3, 0, 3], [-3, 0, -3], [-3, -6, -3]], "nearest_image_Å": 10.8}, "run_times": ["a rough start in PBEsol or PBEsol+U, an HSE06 relaxation, and the couplings in HSE06 and then in the three other methods, in VASP (215 atoms): 2,085 s on 16 vCPUs (Intel Xeon)."]}